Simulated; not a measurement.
{"material": "amorphous Ge₁₅Sb₁₃Te₇₂", "nominal_atomic_percent": {"Ge": 15.0, "Sb": 13.0, "Te": 72.0}, "how_its_cells_were_made": "A learned potential (a NEP) cooled 6 melts of about 100 atoms (starting temperature 1200 K) at 0.7 K/ps, under 0.3 GPa, and another, PET-MAD, annealed them. VASP, in r²SCAN+rVV10 without spin, then relaxed each glass's atoms and volume at 0 K. The melts were cooled under a load, which was chosen to bring six trial glasses near their measured densities. So fast a quench leaves more disorder than a real glass has, and the composition may really crystallise or unmix.", "cells": 6, "density": {"method": "The volume that VASP's r²SCAN+rVV10 gave after the learned potential's quench.", "known_error": "It was about 4% under the measured density in 32 chalcogenide glasses and films.", "g_per_cm3": 5.63}, "thermal_conductivity": {"method": "Calculated by the harmonic theory of Allen and Feldman, in r²SCAN+rVV10 without spin, by our plane-wave PAW DFT code. That relaxed each cell's atoms again at its volume, to 0.003 eV/Å, and found its force constants by perturbation theory, at 300 eV and Γ. They were interpolated to 4×4×4 wavevectors, with the long-ranged forces of the Born charges. Those forces are left out in cells 1, 2, 4, 5 and 6, where the filled and empty levels at that k-point, which may be a defect's, lie within 0.5 eV, and the levels there are smeared by 0.05 eV. A mode's diffusivity sums its couplings to the others by the heat flux, and we gave that sum's delta function a Gaussian's standard deviation of 0.26 to 0.28 meV, which is four spacings of the lower half of the modes. The modes have Bose–Einstein statistics, and the structure is frozen at every temperature. Anharmonicity, the long free paths of sound waves, any electrons' heat and a film's interfaces are left out.", "known_error": "It usually reads low, and it failed its check on changes. For about 35 chalcogenide glasses and films at room temperature, it gave a median of about 0.75 of the measured value, and 0.6 to 1.15 for eight in ten. Most bulk selenides read about 0.7, as did Ge₂Sb₂Te₅, the best-measured film, while one laboratory's films and two Te-rich glasses mostly read high. It followed the changes among bulk Ge–Ga–Se glasses, but among like tellurides it did worse than assuming none. Other temperatures are unchecked, and many such glasses soften or crystallise below 600 K.", "numerical_tests": "In tests on about ten chalcogenide cells, another k-point moved the value at 300 K by up to 4%, and the recommended 500 eV by about 1% at most. Leaving out the Born charges' forces lowered it by 2 to 6%. VASP's force constants, with our own sum, gave 7% more in one cell. Twice the atoms moved GeSe₂'s by −1 ± 3%.", "cautions": ["Some of these results are doubtful; see the notes after them."], "at_300_k_w_per_m_k": 0.142, "its_standard_error_over_the_cells": 0.004, "by_cell_at_300_k_w_per_m_k": {"1": 0.158, "2": 0.143, "3": 0.133, "4": 0.145, "5": 0.131, "6": 0.14}, "thermal_diffusivity_at_300_k_mm2_per_s": 0.122, "by_temperature_w_per_m_k": {"100 K": 0.134, "150 K": 0.139, "200 K": 0.14, "250 K": 0.141, "300 K": 0.142, "400 K": 0.142, "500 K": 0.142, "600 K": 0.142}, "notes_on_the_results": {"cautions": ["In cell 1, the Bragg reflections are near or over our limit for a glass, so there may be some crystalline order.", "In cell 2, some interpolated modes away from Γ are imaginary, and are left out.", "In cell 2, halving or doubling the Gaussian changes the value at 300 K by 12%.", "In cell 2, halving or doubling the Gaussian changes the value at 100 K by 13%."]}}, "minimum_thermal_conductivity": {"method": "Cahill and Pohl's formula, for comparison, with the speeds of sound from Voigt's averages of VASP's r²SCAN+rVV10 elastic constants. For those a learned potential proposed how the ions follow a strain.", "known_error": "It reads high. For about 35 chalcogenides, the value at 300 K was a median 1.3 times the measured one, and 1.1 to 2.1 for eight in ten. Such cells' Young's moduli average about 14% under the measured ones, so the speeds are probably a little low.", "longitudinal_and_transverse_speeds_km_per_s": [2.25, 1.21], "at_300_k_w_per_m_k": 0.24, "at_high_temperature_w_per_m_k": 0.24}, "thermodynamics": {"method": "Our harmonic sums over the same r²SCAN+rVV10 modes of our DFT code, at constant volume.", "known_error": "They weren't checked against measurements. They leave out anharmonicity, expansion, the glass transition and the configurational entropy.", "heat_capacity_j_per_g_k": {"100 K": 0.174, "150 K": 0.192, "200 K": 0.199, "250 K": 0.203, "300 K": 0.205, "400 K": 0.207, "500 K": 0.208, "600 K": 0.209}, "vibrational_entropy_at_300_k_j_per_k_and_mole_of_atoms": 49.5, "zero_point_energy_mev_per_atom": 18.0}, "vibrations": {"method": "Our sums over the same harmonic r²SCAN+rVV10 modes and Allen–Feldman diffusivities of our DFT code, with the cells pooled. A participation ratio is 1 where all atoms share a mode's energy equally.", "known_error": "They weren't checked against measurements. In four cells of various glasses, VASP's wavenumbers agreed within about 5 cm⁻¹ (root mean square). So small a cell describes the lowest band poorly, and overstates a localised mode's participation ratio.", "columns": ["per cent of the modes", "their mean diffusivity in mm²/s", "per cent of the conductivity at 300 K", "their mean participation ratio at Γ", "per cent of the infrared intensity at Γ, by the Born charges of cell 3"], "by_wavenumber_per_cm": {"0 to 20": [3.8, 0.489, 15.3, 0.41, 1.7], "20 to 40": [12.7, 0.263, 27.9, 0.48, 7.4], "40 to 60": [16.6, 0.18, 24.9, 0.49, 9.8], "60 to 80": [16.0, 0.123, 16.4, 0.45, 11.0], "80 to 100": [10.3, 0.073, 6.2, 0.29, 9.4], "100 to 120": [6.9, 0.045, 2.5, 0.18, 14.6], "120 to 140": [8.8, 0.047, 3.3, 0.21, 15.2], "140 to 160": [8.8, 0.034, 2.4, 0.18, 9.5], "160 to 180": [6.4, 0.014, 0.7, 0.1, 3.8], "180 to 200": [2.4, 0.004, 0.1, 0.04, 2.8], "200 to 220": [4.0, 0.006, 0.2, 0.04, 10.1], "220 to 240": [3.1, 0.005, 0.1, 0.04, 3.5], "240 to 260": [0.3, 0.001, 0.0, 0.02, 1.1]}}, "run_times": ["r²SCAN+rVV10 relaxation, perturbation theory and Allen–Feldman sums in our DFT code, 5 runs (97 to 103 atoms): 1,181 to 3,881 s each on 16 vCPUs (AMD EPYC).", "r²SCAN+rVV10 relaxation, perturbation theory with a field and Allen–Feldman sums in our DFT code (97 atoms): 3,001 s on 16 vCPUs (AMD EPYC)."]}